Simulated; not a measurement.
{"material": "In(101) on LaPO₄(010) (monazite structure)", "family": "metal films on oxides and halides", "design": {"metal": "In(101)", "substrate": "LaPO4(010)"}, "interface": "In(101) on LaPO₄(010) (monazite structure)", "metal_structure": "body-centred tetragonal", "model": "A clean film on a clean face, at 0 K. It is strained to a common cell with at least six of its atoms to a layer, and never to a smaller one or a multiple of that, even where the two lattices match, so it usually meets the face at many different sites. The work of adhesion is the work to part them, or twice the metal's surface energy if that is less. The contact angle follows from it by the Young–Dupré equation.", "method": "r²SCAN+rVV10 with PAW at 450 eV, in the DFT code. The learned potential PET-MAD searched for the face's reconstruction and the film's placing, and DFT relaxed the lowest that it found, with the ceramic's lower half held and the film's outer layers rigid. There is no dipole correction. Each material's crystal and surface energy, and an insulator's band edges, were calculated once beforehand, and aren't among this design's timed runs.", "check_against_measurements": {"summary": "The work of adhesion was compared with published wetting, mostly read at second hand (Harding 1970, Ogino 1973, Li 1992, Gladkikh 2015, and others). Nearly all is of liquid drops, whose works were divided by 0.78, the median ratio of the liquids' measured tensions to the calculated surface energies. On 46 pairs, changes were 0.73 J/m² off, against 0.84 for predicting none, but changes of substrate alone were no better than predicting none, and Fe, Co and Ni on silica came out about 1 J/m² too low. So the least change is supported only for a change of metal. A single contact angle, fitted to all pairs, does better, at 0.60. Pairs that reacted in the laboratory were left out, though some are allowed here, such as Ti on MgO. The angle was not scored, and the height and the barrier are unchecked. Three pairs that were found later, on Y₂O₃ and BaTiO₃, were missed by 0.4 to 0.6 J/m², and leave those figures nearly as they are. Only 16 of the listed crystals were compared, so the rest are unchecked, as are films of Sb, Bi and compounds.", "properties": {"work of adhesion": {"bar": "missed, with an error in a change of 0.73 J/m² where at most 0.45 was allowed, and 73% of signs right where 80% were needed", "least_change_taken_as_resolved": "0.8 J/m²"}}, "failed": {"a work of adhesion's change between two substrates": "an error in a change of 0.68 J/m², against a bar of 0.45 and 0.60 for predicting no change"}}, "work_of_adhesion_J_per_m2": 0.39, "work_to_part_J_per_m2": 0.39, "work_to_part_before_sides_relax_J_per_m2": 0.43, "work_to_part_by_PET_MAD_J_per_m2": 0.18, "given_back_as_sides_relax_J_per_m2": {"film": 0.02, "ceramic": 0.03}, "contact_angle_degrees": 104, "metal_surface_energy_J_per_m2": 0.52, "ceramic_surface_energy_mean_of_both_faces_J_per_m2": 0.8, "first_layer_above_highest_ceramic_atom_angstrom": 2.4, "first_layer_to_nearest_ceramic_atom": {"In–O": {"least_angstrom": 2.45, "mean_angstrom": 3.4, "film_atoms": 9, "film_atoms_near_the_least": 2, "near_means_within_angstrom": 0.35}, "In–La": {"least_angstrom": 3.68, "mean_angstrom": 4.3, "film_atoms": 9, "film_atoms_near_the_least": 3, "near_means_within_angstrom": 0.35}, "In–P": {"least_angstrom": 3.51, "mean_angstrom": 4.28, "film_atoms": 9, "film_atoms_near_the_least": 3, "near_means_within_angstrom": 0.35}}, "in_the_top_angstrom_of_a_cell_of_the_bare_face": "2 O and 1 P", "area_angstrom2": 86.2, "film_principal_strains": [0.0694, -0.0568], "angle_as_laid_between_film_shortest_in_plane_bond_and_face_shortest_repeat_degrees": 75.7, "k_mesh": [3, 3, 1], "electron_barrier_with_HSE06_edges_eV": 3.1, "ceramic_HSE06_gap_on_its_mesh_eV": 7.56, "barrier_range_over_the_middle_atoms_eV": 0.25, "barrier_definition": "The bulk's HSE06 conduction edge, lined up on the electrostatic potential at the slab's middle atoms, less the slab's r²SCAN+rVV10 Fermi level. The range is the span of those atoms' line-ups. That span is between single sites of a thin, relaxed slab, and isn't the mean's error. In 173 test designs the innermost atoms alone moved the mean by at most about 0.25 eV.", "bulk_HSE06_and_r2SCAN_edges_seconds_on_16_CPUs": 391, "crystals": ["LaPO₄ is indexed in P21/c, with a = 6.492 Å, b = 7.067 Å, c = 8.277 Å, β = 126.6°, as DFT relaxed it. It started from the Crystallography Open Database's entry 9001647, which PET-MAD relaxed first."], "structure_relaxed_by_PET_MAD": {"cell_angstrom": [[-8.277, 0.0, 0.0], [-0.528, -10.419, 0.0], [0.0, 0.0, 35.445]], "elements": ["O", "O", "O", "O", "La", "La", "P", "P", "O", "O", "O", "O", "O", "O", "O", "O", "P", "P", "La", "La", "O", "O", "O", "O", "O", "O", "O", "O", "La", "La", "P", "P", "O", "O", "O", "O", "O", "O", "O", "O", "P", "P", "La", "La", "O", "O", "O", "O", "O", "O", "O", "O", "La", "La", "P", "P", "O", "O", "O", "O", "O", "O", "O", "O", "P", "P", "La", "La", "O", "O", "O", "O", "O", "O", "O", "O", "La", "La", "P", "P", "O", "O", "O", "O", "O", "O", "O", "O", "P", "P", "La", "La", "O", "O", "O", "O", "In", "In", "In", "In", "In", "In", "In", "In", "In", "In", "In", "In", "In", "In", "In", "In", "In", "In", "In", "In", "In", "In", "In", "In", "In", "In", "In", "In", "In", "In", "In", "In", "In", "In", "In", "In"], "positions_angstrom": [[-5.61, -0.474, 5.5], [-1.736, -5.684, 5.5], [-3.218, -1.29, 6.146], [-7.62, -6.499, 6.146], [-7.26, -9.073, 6.584], [-2.857, -3.864, 6.584], [-4.724, -1.242, 6.48], [-0.849, -6.452, 6.48], [-0.38, -0.24, 6.805], [-4.782, -5.45, 6.805], [-5.141, -2.728, 6.654], [-1.267, -7.938, 6.654], [-5.122, -8.014, 6.962], [-0.72, -2.805, 6.962], [-4.801, -0.417, 7.815], [-0.926, -5.627, 7.815], [-4.79, -6.699, 7.71], [-0.388, -1.489, 7.71], [-3.034, -9.479, 7.718], [-6.908, -4.27, 7.718], [-3.403, -6.979, 8.296], [-7.277, -1.769, 8.296], [-1.446, -1.162, 8.793], [-5.848, -6.371, 8.793], [-7.438, -9.247, 8.957], [-3.036, -4.038, 8.957], [-5.453, -3.491, 9.569], [-1.579, -8.7, 9.569], [-5.795, -0.864, 10.035], [-1.92, -6.073, 10.035], [-4.0, -3.548, 10.058], [-8.402, -8.757, 10.058], [-4.081, -9.74, 10.044], [-7.956, -4.531, 10.044], [-3.657, -2.124, 10.494], [-8.059, -7.334, 10.494], [-3.864, -7.331, 10.982], [-7.739, -2.122, 10.982], [-8.297, -9.798, 11.201], [-3.894, -4.588, 11.201], [-4.237, -8.786, 11.26], [-8.111, -3.577, 11.26], [-1.649, -0.934, 11.27], [-6.051, -6.144, 11.27], [-5.743, -8.741, 11.612], [-1.34, -3.531, 11.612], [-3.351, -9.386, 12.364], [-7.226, -4.177, 12.364], [-5.454, -1.033, 12.478], [-1.58, -6.242, 12.478], [-3.068, -1.673, 13.252], [-7.47, -6.881, 13.25], [-7.165, -9.49, 13.558], [-2.763, -4.279, 13.559], [-4.575, -1.625, 13.589], [-0.7, -6.835, 13.587], [-0.517, -0.622, 13.671], [-4.919, -5.83, 13.673], [-4.95, -3.078, 13.875], [-1.074, -8.289, 13.868], [-5.158, -8.296, 14.376], [-0.756, -3.086, 14.377], [-4.731, -0.673, 14.81], [-0.857, -5.884, 14.808], [-4.813, -6.874, 14.811], [-0.407, -1.664, 14.81], [-3.007, -9.568, 14.798], [-6.886, -4.358, 14.799], [-3.356, -6.942, 15.287], [-7.222, -1.736, 15.273], [-1.354, -1.171, 15.922], [-5.768, -6.384, 15.919], [-7.404, -9.288, 16.076], [-2.986, -4.071, 16.084], [-5.43, -3.458, 16.58], [-1.556, -8.638, 16.567], [-5.812, -0.952, 17.12], [-1.922, -6.165, 17.12], [-4.039, -3.731, 17.168], [-8.448, -8.929, 17.162], [-3.965, -10.051, 17.084], [-7.884, -4.83, 17.088], [-3.708, -2.409, 17.904], [-8.107, -7.607, 17.895], [-3.724, -7.7, 18.185], [-7.62, -2.464, 18.136], [-8.486, -10.163, 18.085], [-4.052, -4.97, 18.086], [-4.166, -9.166, 18.346], [-8.01, -3.938, 18.357], [-1.588, -1.33, 18.323], [-5.969, -6.541, 18.315], [-5.682, -9.135, 18.6], [-1.226, -3.938, 18.727], [-3.356, -9.902, 19.44], [-7.087, -4.617, 19.396], [-6.753, -4.016, 21.693], [-9.726, -4.863, 21.702], [-6.417, -8.217, 21.754], [-12.594, -6.007, 21.867], [-9.414, -7.909, 21.894], [-6.642, -11.249, 21.754], [-11.885, -9.682, 21.778], [-9.619, -12.007, 21.923], [-12.022, -2.734, 21.805], [-12.931, -4.477, 24.607], [-7.482, -5.612, 24.456], [-13.088, -7.951, 24.571], [-10.317, -6.74, 24.608], [-7.641, -9.092, 24.554], [-13.227, -11.471, 24.569], [-10.415, -10.281, 24.586], [-7.816, -12.533, 24.579], [-10.095, -3.321, 24.565], [-13.547, -2.986, 27.246], [-8.088, -4.144, 27.246], [-13.723, -6.459, 27.246], [-10.906, -5.302, 27.246], [-8.264, -7.617, 27.246], [-13.899, -9.932, 27.246], [-11.082, -8.775, 27.246], [-8.44, -11.09, 27.246], [-11.258, -12.248, 27.246], [-6.188, -4.717, 29.945], [-9.006, -5.875, 29.945], [-6.364, -8.19, 29.945], [-11.824, -7.033, 29.945], [-9.182, -9.348, 29.945], [-6.54, -11.663, 29.945], [-12.0, -10.506, 29.945], [-9.358, -12.821, 29.945], [-11.648, -3.56, 29.945]]}, "structure_relaxed_by_DFT": {"cell_angstrom": [[-8.277, 0.0, 0.0], [-0.528, -10.419, 0.0], [0.0, 0.0, 35.445]], "elements": ["O", "O", "O", "O", "La", "La", "P", "P", "O", "O", "O", "O", "O", "O", "O", "O", "P", "P", "La", "La", "O", "O", "O", "O", "O", "O", "O", "O", "La", "La", "P", "P", "O", "O", "O", "O", "O", "O", "O", "O", "P", "P", "La", "La", "O", "O", "O", "O", "O", "O", "O", "O", "La", "La", "P", "P", "O", "O", "O", "O", "O", "O", "O", "O", "P", "P", "La", "La", "O", "O", "O", "O", "O", "O", "O", "O", "La", "La", "P", "P", "O", "O", "O", "O", "O", "O", "O", "O", "P", "P", "La", "La", "O", "O", "O", "O", "In", "In", "In", "In", "In", "In", "In", "In", "In", "In", "In", "In", "In", "In", "In", "In", "In", "In", "In", "In", "In", "In", "In", "In", "In", "In", "In", "In", "In", "In", "In", "In", "In", "In", "In", "In"], "positions_angstrom": [[-5.61, -0.474, 5.5], [-1.736, -5.684, 5.5], [-3.218, -1.29, 6.146], [-7.62, -6.499, 6.146], [-7.26, -9.073, 6.584], [-2.857, -3.864, 6.584], [-4.724, -1.242, 6.48], [-0.849, -6.452, 6.48], [-0.38, -0.24, 6.805], [-4.782, -5.45, 6.805], [-5.141, -2.728, 6.654], [-1.267, -7.938, 6.654], [-5.122, -8.014, 6.962], [-0.72, -2.805, 6.962], [-4.801, -0.417, 7.815], [-0.926, -5.627, 7.815], [-4.79, -6.699, 7.71], [-0.388, -1.489, 7.71], [-3.034, -9.479, 7.718], [-6.908, -4.27, 7.718], [-3.403, -6.979, 8.296], [-7.277, -1.769, 8.296], [-1.446, -1.162, 8.793], [-5.848, -6.371, 8.793], [-7.438, -9.247, 8.957], [-3.036, -4.038, 8.957], [-5.453, -3.491, 9.569], [-1.579, -8.7, 9.569], [-5.795, -0.864, 10.035], [-1.92, -6.073, 10.035], [-4.0, -3.548, 10.058], [-8.402, -8.757, 10.058], [-4.081, -9.74, 10.044], [-7.956, -4.531, 10.044], [-3.657, -2.124, 10.494], [-8.059, -7.334, 10.494], [-3.864, -7.331, 10.982], [-7.739, -2.122, 10.982], [-8.297, -9.798, 11.201], [-3.894, -4.588, 11.201], [-4.237, -8.786, 11.26], [-8.111, -3.577, 11.26], [-1.649, -0.934, 11.27], [-6.051, -6.144, 11.27], [-5.743, -8.741, 11.612], [-1.34, -3.531, 11.612], [-3.351, -9.386, 12.364], [-7.226, -4.177, 12.364], [-5.454, -1.033, 12.478], [-1.58, -6.242, 12.478], [-3.065, -1.681, 13.231], [-7.466, -6.89, 13.23], [-7.16, -9.489, 13.574], [-2.757, -4.28, 13.577], [-4.57, -1.634, 13.582], [-0.695, -6.843, 13.582], [-0.523, -0.628, 13.646], [-4.925, -5.837, 13.644], [-4.942, -3.09, 13.864], [-1.067, -8.298, 13.862], [-5.157, -8.301, 14.367], [-0.756, -3.091, 14.366], [-4.726, -0.679, 14.797], [-0.85, -5.889, 14.798], [-4.813, -6.873, 14.794], [-0.41, -1.665, 14.795], [-3.002, -9.564, 14.797], [-6.881, -4.353, 14.801], [-3.349, -6.927, 15.255], [-7.22, -1.725, 15.248], [-1.351, -1.168, 15.907], [-5.761, -6.377, 15.902], [-7.401, -9.277, 16.043], [-2.976, -4.053, 16.054], [-5.419, -3.443, 16.56], [-1.554, -8.639, 16.556], [-5.802, -0.945, 17.108], [-1.919, -6.16, 17.116], [-4.027, -3.719, 17.142], [-8.44, -8.925, 17.137], [-3.993, -10.03, 17.012], [-7.887, -4.81, 17.03], [-3.692, -2.398, 17.879], [-8.094, -7.598, 17.858], [-3.719, -7.684, 18.115], [-7.599, -2.449, 18.089], [-8.456, -10.157, 18.06], [-4.029, -4.96, 18.055], [-4.142, -9.158, 18.288], [-7.976, -3.93, 18.308], [-1.564, -1.343, 18.33], [-5.959, -6.554, 18.317], [-5.648, -9.136, 18.601], [-1.187, -3.933, 18.704], [-3.288, -9.878, 19.347], [-7.03, -4.604, 19.316], [-6.61, -3.982, 21.692], [-9.519, -4.807, 21.74], [-6.532, -7.867, 21.796], [-12.341, -6.038, 21.752], [-9.551, -7.974, 21.666], [-6.705, -11.019, 21.744], [-12.05, -9.68, 21.744], [-9.603, -11.943, 21.929], [-12.028, -2.67, 21.669], [-12.966, -4.625, 24.44], [-7.475, -5.872, 24.283], [-13.111, -8.086, 24.449], [-10.315, -6.866, 24.442], [-7.675, -9.348, 24.372], [-13.278, -11.627, 24.425], [-10.513, -10.326, 24.435], [-7.825, -12.801, 24.451], [-10.168, -3.382, 24.43], [-13.528, -2.913, 27.001], [-8.068, -4.071, 27.001], [-13.704, -6.386, 27.001], [-10.886, -5.228, 27.001], [-8.245, -7.544, 27.001], [-13.88, -9.859, 27.001], [-11.062, -8.701, 27.001], [-8.421, -11.017, 27.001], [-11.238, -12.174, 27.001], [-6.169, -4.644, 29.7], [-8.987, -5.802, 29.7], [-6.345, -8.117, 29.7], [-11.804, -6.959, 29.7], [-9.163, -9.275, 29.7], [-6.521, -11.59, 29.7], [-11.98, -10.432, 29.7], [-9.339, -12.748, 29.7], [-11.628, -3.486, 29.7]]}, "run_times": ["search of a film's placings with PET-MAD (132 atoms): 125 s on 16 vCPUs (AMD EPYC).", "r²SCAN+rVV10 relaxation of a slab, 5 runs (36 to 132 atoms): 35 to 378 s each on 16 vCPUs (AMD EPYC, Intel Xeon).", "r²SCAN+rVV10 levels of a slab (132 atoms): 79 s on 16 vCPUs (Intel Xeon)."]}